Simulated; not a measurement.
{"formula": "C13H12AgN3O3", "space_group": "P-1", "property": "band gap under pressure", "method": {"name": "r²SCAN+rVV10, from cells of slightly less and more volume with the shape and atoms relaxed, at 0 K", "program": "dft", "known_error": "In our tests of r²SCAN on nine mostly stiff crystals without moments, the gap's dE/d ln V was on average 1.0 eV from the measured one and its dE/dP 7 meV per GPa, though a soft crystal's error per GPa can be many times that."}, "notes": ["The remaining notes are on the crystal's structure and ground state.", "r²SCAN+rVV10 puts Cu's and Ag's filled d levels too high, so such a compound's gap is typically 0.6 to 1.1 eV too narrow, and can close."], "structure": {"cell": {"a": 7.065, "b": 8.597, "c": 10.981, "alpha": 102.43, "beta": 93.87, "gamma": 109.19}, "sites": [["Ag", "2i", 0.1052, 0.1927, 0.4174], ["C", "2i", 0.0716, 0.3582, 0.6936], ["C", "2i", 0.1011, 0.4783, 0.8064], ["C", "2i", 0.2097, 0.649, 0.8142], ["C", "2i", 0.2283, 0.0684, 0.1454], ["C", "2i", 0.2323, 0.7766, 0.9362], ["C", "2i", 0.2609, 0.0747, 0.0217], ["C", "2i", 0.2567, 0.5619, 0.5998], ["C", "2i", 0.2606, 0.3517, 0.1989], ["C", "2i", 0.2894, 0.6906, 0.7081], ["C", "2i", 0.2945, 0.2295, 0.9892], ["C", "2i", 0.3027, 0.0646, 0.6157], ["C", "2i", 0.2953, 0.3698, 0.079], ["C", "2i", 0.5066, 0.2058, 0.6575], ["O", "2i", 0.2003, 0.0179, 0.7009], ["O", "2i", 0.227, 0.734, 0.0363], ["O", "2i", 0.2397, 1.0027, 0.5], ["N", "2i", 0.1481, 0.3985, 0.5911], ["N", "2i", 0.2271, 0.2047, 0.231], ["N", "2i", 0.2546, 0.936, 0.9259], ["H", "2i", 0.0165, 0.7751, 0.3179], ["H", "2i", 0.0343, 0.44, 0.886], ["H", "2i", 0.2007, 0.952, 0.1751], ["H", "2i", 0.2482, 0.9585, 0.8372], ["H", "2i", 0.2558, 0.4572, 0.2714], ["H", "2i", 0.3194, 0.591, 0.5165], ["H", "2i", 0.3159, 0.2354, 0.8932], ["H", "2i", 0.3179, 0.4909, 0.0567], ["H", "2i", 0.3785, 0.8196, 0.7079], ["H", "2i", 0.3869, 0.8173, 0.4051], ["H", "2i", 0.4325, 0.7794, 0.245], ["H", "2i", 0.4831, 0.3233, 0.6506]], "relaxed_in": "r²SCAN+rVV10", "starting_structure": "a measured one from the Crystallography Open Database"}, "values": {"gap_slope_with_pressure_meV_per_GPa": null, "gap_slope_with_log_volume_eV": null, "least_direct_gap_slope_with_log_volume_eV": null, "hydrostatic_bulk_modulus_GPa": null}, "ground_state": {"method": "r²SCAN+rVV10", "program": "dft", "energy_above_hull_meV_per_atom": 218, "band_gap_eV": 2.0, "magnetic_order": "none"}, "notes_on_the_results": {"notes": ["Under pressure the structure rearranges, with atoms moving by up to 0.13 Å, so the numbers that follow may be far off, and don't count as results. With 2% less and more volume (steps of 0.02 in ln V), and the shape and atoms relaxed, the pressure changes by +0.31 and −0.26 GPa, which is a bulk modulus of 14.1 GPa. Each 1% of volume changes a by 0.78%, b by 0.02% and c by 0.26%, and the angles too. The r²SCAN+rVV10 gap changes by −24 meV when squeezed and by +13 meV when stretched. Those make no single slope, as the bottom of the conduction bands moves to another k-point when stretched. The squeezed side alone gives a dE/d ln V of 1.20 eV and the stretched side 0.66, and neither counts as a result. The least direct gap changes by −24 meV when squeezed and by +25 meV when stretched, so its dE/d ln V is 1.22 eV and its dE/dP is −86.1 meV per GPa."]}, "run_times": {"this_property": ["r²SCAN+rVV10 relaxation in a fixed cell, 11 runs (64 atoms, 72 k-points): from 32 s (1 step) to 2.6 min (11 steps) on 16 vCPUs (AMD EPYC), summing to 18 min.", "r²SCAN+rVV10 single point with band energies, 3 runs (64 atoms): from 19 s (24 k-points, bands at 54 k-points) to 31 s (18 k-points, bands at 55 k-points) on 16 vCPUs (AMD EPYC), summing to 70 s.", "Together these used 5.1 vCPU-hours."]}}